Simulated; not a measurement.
{"formula": "NbVFe", "space_group": "Imma", "property": "magnetocrystalline anisotropy and orbital moments", "method": {"name": "r²SCAN with spin–orbit coupling, in the projected form, by second variation, summed by tetrahedra, without the spins' canting", "program": "dft", "known_error": "On 20 ferromagnetic metals in our tests, given their measured structures and orders, it had the measured easy direction for 16 and the anisotropy constant within a factor of two for 10, but another order can reverse its sign. r²SCAN has no unique form for spins that can tilt. On 60 random magnets with small cells, in the DFT code but with smearing, older PAW data and coarser k-meshes, the spin–orbit part in its multicollinear form, which we trust less, differed from the projected form's by a median of 21%, and had the other sign for 6."}, "notes": ["The anisotropy field is 2K/M, the magnetic hardness is √(K/μ₀M²), and the bound on the energy product is for a coercivity as large as that field.", "The anisotropy is for 0 K, and includes the dipolar energy. We haven't tested the orbital moments against measurements.", "The remaining notes are on the crystal's structure and ground state.", "r²SCAN puts the magnetic metals Cr, Fe and Co too low in energy beside many of their compounds, so one that has been made can seem unstable, most of all where that element is among its competing phases.", "r²SCAN can give a metal moments that are too large, or that the real one lacks, and can choose the wrong order."], "caution": "The crystal's structure or ground state is in some doubt; see the notes after the results.", "values": {"anisotropy_constant_MJ_per_m3": 1.59, "anisotropy_energy_meV_per_magnetic_atom": 0.42, "easy_axis": "a", "hard_axis": "b", "direction_is_clear_of_the_k_point_error": true, "anisotropy_field_T": 9.7, "magnetic_hardness_parameter": 3.41, "bound_on_the_energy_product_kJ_per_m3": 34, "spin_magnetisation_T": 0.41, "orbital_moments_μB": {"spins along a": {"Nb": -0.013, "V": -0.014, "Fe": 0.036}, "spins along c": {"Nb": -0.008, "V": -0.007, "Fe": 0.041}}}, "structure": {"cell": {"a": 4.965, "b": 4.939, "c": 6.965}, "sites": [["Nb", "4e", 0, 0.25, 0.6257], ["V", "4c", 0.25, 0.25, 0.25], ["Fe", "4a", 0, 0, 0]], "relaxed_in": "r²SCAN", "starting_structure": "a calculated one from the Alexandria database"}, "ground_state": {"method": "r²SCAN", "program": "dft", "energy_above_hull_meV_per_atom": 18, "magnetic_order": "ferrimagnetic", "kind_of_order_is_decided_in_this_method": false}, "notes_on_the_results": {"notes": ["Spin–orbit coupling is added to the collinear state by second variation. In r²SCAN the spin moments within atomic spheres are Nb 0.11, V −0.51, Fe 2.14 μB. The magnetic atoms are taken to be those of Fe.", "The easiest direction is a. Spins along c cost 0.42 meV per magnetic atom more, and along b, the hardest, 0.46. The barrier between the first two is K = 1.59 MJ/m³, to within about 0.07 from the k-points and how they are summed.", "In meV per magnetic atom, the energy along c less that along a is made of +0.374 from spin–orbit coupling in second variation with smearing, +0.038 from removing the smearing and +0.013 from the dipolar fields between the atoms (without a sample's shape). Half the change in each element's spin–orbit energy is Nb +0.150, V +0.007, Fe +0.219. That splits what two elements cause together equally between them, and would add up to the first part if second order were exact.", "Orbital moments are means over a site's atoms, projected on orthogonalised (Löwdin) atomic orbitals, in second variation, and positive where parallel to the atom's spin.", "The dipolar part is summed over the spin density of the run without spin–orbit coupling. It leaves out each atom's field on itself, taking an atom to be all the points that lie nearest to it.", "In its projected form, r²SCAN sees the spin density only along the direction that is being tested, so a tilt of the spins away from that direction has no exchange field. Symmetry lets the spins cant when they lie along some of these directions. The projected form leaves out the energy of that canting, which can exceed the whole anisotropy, and reverse its sign.", "The finest k-mesh has 3,456 points. The directions' energies are summed on it by tetrahedra, which have no smearing but converge more slowly with the k-mesh. The density, the spin and orbital moments and the elements' shares have a Gaussian smearing of 0.1 eV. The PAW data and the cutoff, of 561 eV, are the defaults of the DFT code.", "The remaining notes are on the crystal's structure and ground state.", "Another structure of this formula, one built by analogy with a form of NbVNi, in space group Amm2, lies 12 meV per atom below the crystal.", "The magnetic order is undecided, since the lowest states are too close to rank with confidence."]}, "run_times": {"this_property": ["r²SCAN single point (6 atoms, 432 k-points, spin-polarised): 27 s on 4 vCPUs (Intel Xeon).", "NumPy and SciPy, dipolar sum over the spin density: 4 s on 4 vCPUs (Intel Xeon).", "r²SCAN single point with force-theorem magnetic anisotropy, continued from the converged state (6 atoms, 432 k-points, 3,456-point k-mesh for the non-self-consistent bands, spin-polarised): 3.9 min on 4 vCPUs (Intel Xeon).", "Together these used 18 vCPU-minutes."]}}